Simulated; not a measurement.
{"formula": "YPd3Au3", "space_group": "R-3", "property": "orbital make-up of the electronic states", "method": {"name": "r²SCAN, with Löwdin's projections of the states", "program": "our DFT code", "known_error": "In our tests on 61 crystals, our DFT code and VASP agreed within 0.05 eV on a centre and 1 point on a share nine times in ten, but another choice of orbitals often changes a share by 10 to 60% of itself, and typically moves a centre by 0.1 eV, or by 0.3 for an early metal's d and 0.7 for a metal's p."}, "notes": ["Our DFT code projects the states on free atoms' orbitals, made orthogonal by Löwdin's method, and our own script averages over energy, so counts and shares are approximate.", "A shell's centre is the mean energy of the middle 80% of its filled states, over all its element's atoms, and its marks are the means around their 10% and 90% points. Its count includes its share of the bonds, so a formally empty shell has one too.", "Energies are from the Fermi level, and states are counted down to −12 eV, or −17 for Y 4d. A shell may have gaps between its marks, so its centre is a mean and needn't be a level. Weight in a distant band can pull a mark far out, and the centre too.", "Densities of states are of both spins, and are converged to about 5%, except beside narrow peaks and in dips. Those at the Fermi level are averaged over about 0.1 eV, so beside a steep edge they take in its tail.", "The d shell of Y is wide enough to take in part of the neighbours' states, so its weight in the filled states and at the Fermi level can be too high.", "These states are calculated without spin–orbit coupling, which would split Au 5d."], "caution": "Some of these results are doubtful; see the notes after them.", "structure": {"cell": {"a": 7.686, "c": 14.408}, "sites": [["Y", "6c", 0, 0, 0.2394], ["Pd", "18f", 0.0433, 0.2392, 0.9218], ["Au", "18f", 0.0354, 0.2384, 0.4193]], "relaxed_in": "r²SCAN", "starting_structure": "a calculated one from the Alexandria database"}, "values": {"filled_shells": {"Y 4d": {"electrons_per_atom": 2.0, "centre_eV": -3.34, "lower_mark_eV": -5.9, "upper_mark_eV": -0.7}, "Pd 4d": {"electrons_per_atom": 9.4, "centre_eV": -2.52, "lower_mark_eV": -4.7, "upper_mark_eV": -1.1}, "Au 5d": {"electrons_per_atom": 9.7, "centre_eV": -4.47, "lower_mark_eV": -5.9, "upper_mark_eV": -2.3}}, "states_at_the_fermi_level_per_eV_per_atom": 0.38, "mean_states_per_eV_per_atom_in_ranges_from_the_fermi_level": {"−1.5 to 0 eV": 0.83, "−0.3 to 0 eV": 0.42, "0 to 0.3 eV": 0.43, "0 to 1.5 eV": 0.36}, "shares_at_the_fermi_level_percent": {"Pd 4d": 29, "Y 4d": 20, "Au 5d": 10, "the rest": 41}, "states_at_the_fermi_level_per_eV_per_atom_of_its_element": {"Y 4d": 0.52, "Pd 4d": 0.25, "Au 5d": 0.093}}, "ground_state": {"method": "r²SCAN", "program": "our DFT code", "energy_above_hull_meV_per_atom": 59, "magnetic_order": "none"}, "notes_on_the_results": {"notes": ["Within 1.5 eV of the Fermi level the density of states, per eV and atom and averaged over about 0.1 eV, is highest (2.13) at the lower end of that range. Within 1.5 eV of the Fermi level it is lowest (0.27) at the upper end of that range.", "The rest of the states lies in shells that aren't named, such as most elements' outer s, or in no orbital, as between the atoms. At the Fermi level it is so large that the named shells are a poor description. Most metals' empty p shells aren't projected on, so their neighbours' counts and shares take in part of that weight."]}, "run_times": {"this_property": ["Our DFT code, r²SCAN single point with density of states (14 atoms, 6×6×6 k-mesh, 11×11×11 k-mesh for the density of states): 54 s on 16 vCPUs (Intel Xeon)."]}}